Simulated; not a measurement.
{"formula": "Ti3FeCo2", "space_group": "P4/mmm", "property": "magnetic ground state among collinear orders", "method": {"name": "r²SCAN", "program": "dft", "known_error": "On metals of V to Ni other than oxides and halides in our tests, it told rightly whether a magnet has a net moment or is an antiferromagnet in 82 of 96, made strong magnets' net moments 14% too large on average, and gave moments to 13 of 22 that have no magnetic order. Its competing phases and elements may have used any of our builds. Put on one zero, their energies agreed within 0.13 meV per atom in nine of ten, but about one magnetic run in fifty ended in another state."}, "notes": ["The moments are spins alone, and a site's is that within a sphere whose radius is about 0.4 of its atom's shortest bond.", "A label such as Ti1 counts that element's sites, in the structure's order.", "The polarisation is averaged over about 0.1 eV.", "Moments that are too large can reverse the polarisation's sign, as they do in iron.", "r²SCAN puts the magnetic metals Cr, Fe and Co too low in energy beside many of their compounds, so one that has been made can seem unstable, most of all where that element is among its competing phases.", "In our tests r²SCAN made most magnetic metals' net moments too large, a few by over half. A weak moment can be several times too large, and even a large one may not be real."], "caution": "Some of these results are doubtful; see the notes after them.", "values": {"magnetic_order": "ferrimagnetic", "kind_of_order_is_decided_in_this_method": true, "net_moment_μB_per_formula_unit": 1.82, "magnetisation_T": 0.27, "site_moments_μB": {"Ti1": -0.35, "Ti2": -0.54, "Fe": 1.48, "Co": 1.38}, "spin_polarisation_at_fermi_level_percent": 61, "list_of_orders": [{"order": "the ground state's order (spins opposed in all of the Fe–Ti2 pairs at 2.57 Å, all of the Co–Ti2 pairs at 2.61 Å, none of the Co–Co pairs at 2.96 Å, none of the Fe–Fe pairs at 2.98 Å and none of the Co–Fe pairs at 3.00 Å)", "energy_meV_per_magnetic_atom": 0}, {"order": "spins opposed in all of the Fe–Ti2 pairs at 2.57 Å, all of the Co–Ti2 pairs at 2.61 Å, all of the Co–Co pairs at 2.96 Å, none of the Fe–Fe pairs at 2.98 Å and none of the Co–Fe pairs at 3.00 Å", "energy_meV_per_magnetic_atom": 31}, {"order": "Co opposed to Fe (spins opposed in none of the Co–Co pairs at 2.96 Å, none of the Fe–Fe pairs at 2.98 Å and all of the Co–Fe pairs at 3.00 Å) (0.1 μB on Ti and 0.9 μB on Fe)", "energy_meV_per_magnetic_atom": 38}, {"order": "Co opposed to Fe (spins opposed in all of the Fe–Ti2 pairs at 2.57 Å, none of the Co–Ti2 pairs at 2.61 Å, none of the Co–Co pairs at 2.96 Å, none of the Fe–Fe pairs at 2.98 Å and all of the Co–Fe pairs at 3.00 Å) (0.2 μB on only half of the Ti and 0.9 μB on Fe)", "energy_meV_per_magnetic_atom": 39}]}, "structure": {"cell": {"a": 2.983, "c": 8.969}, "sites": [["Ti", "1a", 0, 0, 0], ["Ti", "2g", 0, 0, 0.3365], ["Fe", "1d", 0.5, 0.5, 0.5], ["Co", "2h", 0.5, 0.5, 0.1651]], "relaxed_in": "r²SCAN", "starting_structure": "a calculated one from the Alexandria database"}, "ground_state": {"method": "r²SCAN", "program": "dft", "energy_above_hull_meV_per_atom": 2}, "notes_on_the_results": {"notes": ["By their coarse meshes of k-points, the list's energies can be several meV off.", "This is the lowest state found from 36 collinear starts. The list's distances and energies, per Fe or Co atom, are from rougher runs with fewer k-points, on the structure relaxed from parallel spins. Some spins of a parallel start turned over by themselves, so there is no relaxed parallel state to compare with. The list leaves out further states, from +68 up."]}}